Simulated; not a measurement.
{"formula": "LiUNpSe4", "space_group": "Imma", "property": "plasma frequency and Fermi velocity", "method": {"name": "r²SCAN+rVV10", "program": "The DFT code and BoltzTraP2 26.3.1", "known_error": "In our tests on 28 metals, its plasma frequencies missed the measured ones by 13% in the median and were mostly too high, most of all in the magnets Fe and FeSn, at 1.7 and 2.6 times the measured."}, "notes": ["BoltzTraP2 interpolated the bands from 216 irreducible k-points. The sums over the Fermi surface are at 300 K, without spin–orbit coupling. The plasma frequency is Drude's, unscreened. All electrons are taken to have one mean free path λ, which isn't calculated. Correlations that make electrons heavier are left out.", "In reality an actinide's 5f bands are much changed by spin–orbit coupling and by correlation, which are left out, so these figures are only a rough guide wherever those bands reach the Fermi level.", "These are the figures of the magnetic order that is given, and can change much with that order.", "The remaining notes are on the crystal's structure and ground state.", "A partly filled 5f shell has several states in r²SCAN, and a calculation can end in one that is up to 0.1 eV per atom above the lowest, with another gap and another ranking of the magnetic orders.", "The ground state's moments on uranium and neptunium are the spins alone, without the orbital moments that spin–orbit coupling brings. The real moments on uranium and neptunium, and their order, may be quite different, or they may vanish.", "r²SCAN puts the filled 5f levels of uranium and neptunium too high and the empty ones too low, which can close a gap, and then makes its magnetic order unreliable.", "r²SCAN+rVV10 can give a metal moments that are too large, or that the real one lacks, and can choose the wrong order."], "caution": "Some of these results are doubtful; see the notes after them.", "structure": {"cell": {"a": 8.342, "b": 8.339, "c": 11.743}, "sites": [["Li", "4e", 0, 0.25, 0.6217], ["U", "4c", 0.25, 0.25, 0.25], ["Np", "4a", 0, 0, 0], ["Se", "8h", 0, 0.0149, 0.2479], ["Se", "8i", 0.2427, 0.25, 0.0091]], "relaxed_in": "r²SCAN+rVV10", "starting_structure": "a calculated one from the Alexandria database"}, "values": {"plasma_frequency_eV": 0.65, "rms_fermi_velocity_1e5_m_per_s": 1.64, "resistivity_times_mean_free_path_1e-16_ohm_m2": 223, "lowest_plasma_frequency_eV": 0.61, "highest_plasma_frequency_eV": 0.68, "resistivity_times_mean_free_path_along_best_axis_1e-16_ohm_m2": 183, "resistivity_times_mean_free_path_along_worst_axis_1e-16_ohm_m2": 251, "spin_polarisation_of_current_percent": 100}, "ground_state": {"method": "r²SCAN+rVV10", "program": "dft", "energy_above_hull_meV_per_atom": null, "magnetic_order": "ferromagnetic"}, "notes_on_the_results": {"notes": ["The plasma frequency is 0.68 eV along a, 0.65 along b and 0.61 along c, with a root mean square of 0.65.", "The resistivity times λ is 183 × 10⁻¹⁶ Ω m² along b, 250 along a and 251 along c, with a harmonic mean of 223.", "The mean plasma frequency is 0.65 eV for the majority spin and 0.00 eV for the minority spin, which add in squares. In these sums the two spins have 0.17 and 0.00 states per eV and atom. With one relaxation time, the current's spin polarisation is 100%, in favour of the majority spin.", "In this method it has few carriers, whose number rests on a slight overlap of the bands, so these figures are only rough.", "The remaining notes are on the crystal's structure and ground state.", "Spin–orbit coupling takes the ground state's density of states at the Fermi level from 0.18 to 0.22 per eV per atom. The coupling's change in the states at the Fermi level is only rough, above all near a band's edge, since its tetrahedra aren't corrected for the bands' curvature. The states vary steeply with energy near the Fermi level, so their average can be far from the density at that level itself.", "Spin–orbit coupling's changes are from two runs, with it and without it. The run without it is a repeat from larger moments, since a first one ended in another state. The run without it has the ground state's energy to within 3 meV per atom, and no repeat with it ended clearly lower, though a few starts can't rule out a lower state."]}, "run_times": {"this_property": ["r²SCAN+rVV10 single point with band energies, 5 runs (14 atoms, 6×6×6 k-mesh, spin-polarised): from 18 min (bands at 38 k-points) to 25 min (bands at 95 k-points) on 16 vCPUs (Intel Xeon), summing to 1.8 h.", "BoltzTraP2, band interpolation and Boltzmann transport, 3 runs (14 atoms, 7 bands): from 2 s (95 irreducible k-points) to 3 s (216 irreducible k-points) on 4 vCPUs (AMD EPYC), summing to 8 s.", "Together these used 29 vCPU-hours."]}}